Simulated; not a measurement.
{"formula": "ZnGa2O4", "space_group": "Imma", "property": "electric field gradients and quadrupole couplings", "method": {"name": "r²SCAN", "program": "dft", "known_error": "In our tests on 74 crystals, 83 quadrupole couplings of various elements lay typically 10% from the measured ones, and within 25% four times in five, though small ones can be far off."}, "notes": ["The gradients are for atoms at rest. Vzz is the tensor's principal value of largest size. A coupling is the size of eQVzz/h, for the isotope's tabulated quadrupole moment Q (Stone, IAEA, INDC(NDS)-0833, 2021). A site's number counts its element's sites in the structure's order.", "The remaining notes are on the crystal's structure and ground state.", "The gap of an oxide of Zn, Cd, In or tetravalent Sn in r²SCAN is often half the real one."], "caution": "Some of these results are doubtful; see the notes after them.", "values": {"sites": {"Zn": {"Vzz_1e21_V_per_m2": 2.04, "asymmetry": 0.98, "isotope": "67Zn", "quadrupole_coupling_size_MHz": 6.01, "highest_NQR_line_MHz": 1.6}, "Ga1": {"Vzz_1e21_V_per_m2": -3.72, "asymmetry": 0.06, "Vzz_axis": "at 14° to its shortest bond (to O)", "isotope": "69Ga", "quadrupole_coupling_size_MHz": 15.4, "highest_NQR_line_MHz": 7.69}, "Ga2": {"Vzz_1e21_V_per_m2": 1.24, "asymmetry": 0.38, "Vzz_axis": "along a", "isotope": "69Ga", "quadrupole_coupling_size_MHz": 5.12, "highest_NQR_line_MHz": 2.62}, "O1": {"Vzz_1e21_V_per_m2": 7.31, "asymmetry": 0.47, "isotope": "17O", "quadrupole_coupling_size_MHz": 4.52, "highest_NQR_line_MHz": 1.3}, "O2": {"Vzz_1e21_V_per_m2": 6.49, "asymmetry": 0.7, "isotope": "17O", "quadrupole_coupling_size_MHz": 4.02, "highest_NQR_line_MHz": 1.12}}}, "structure": {"cell": {"a": 5.811, "b": 5.934, "c": 8.328}, "sites": [["Zn", "4c", 0.25, 0.25, 0.25], ["Ga", "4a", 0, 0, 0], ["Ga", "4e", 0, 0.25, 0.6347], ["O", "8h", 0, 0.005, 0.2354], ["O", "8i", 0.2352, 0.25, 0.9979]], "relaxed_in": "r²SCAN", "starting_structure": "a guess, made by putting other elements into another crystal's structure, and relaxing or resizing it with learned potentials"}, "ground_state": {"method": "r²SCAN", "program": "dft", "energy_above_hull_meV_per_atom": 57, "magnetic_order": "none"}, "notes_on_the_results": {"notes": ["By Löwdin's projections, Ga1's p orbital along the axis of Vzz holds 0.45 electrons, and the two across it 0.44 each on average; Ga2's p orbital along the axis of Vzz holds 0.42 electrons, and the two across it 0.42 each on average. These counts move charge from anions to cations, so they compare only between sites with like neighbours, and to about 0.03 electron. In our tests an imbalance of under 0.2 electron followed the gradient poorly.", "Where the asymmetry is near 1, Vzz's sign and axis say little.", "The remaining notes are on the crystal's structure and ground state.", "The crystal lies 57 meV per atom above another structure of this formula, one from the Materials Project in space group Fd-3m."]}, "run_times": {"this_property": ["r²SCAN single point with electric field gradients (14 atoms, 300 k-points): 8 s on 4 vCPUs (AMD EPYC).", "r²SCAN single point (14 atoms, 300 k-points): 19 s on 4 vCPUs (AMD EPYC).", "Together these used 1.8 vCPU-minutes."]}}